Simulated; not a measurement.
{"formula": "Rh5GaB2", "space_group": "Immm", "property": "orbital make-up of the electronic states", "method": {"name": "r²SCAN, with Löwdin's projections of the states", "program": "our DFT code", "known_error": "In our tests on 61 crystals, our DFT code and VASP agreed within 0.05 eV on a centre and 1 point on a share nine times in ten, but another choice of orbitals often changes a share by 10 to 60% of itself, and typically moves a centre by 0.1 eV, or by 0.3 for an early metal's d and 0.7 for a metal's p."}, "notes": ["Our DFT code projects the states on free atoms' orbitals, made orthogonal by Löwdin's method, and our own script averages over energy, so counts and shares are approximate."], "caution": "The crystal's structure or ground state is in some doubt; see the notes after the results.", "structure": {"cell": {"a": 2.873, "b": 5.535, "c": 12.266}, "sites": [["Rh", "2a", 0, 0, 0], ["Rh", "8l", 0, 0.2531, 0.348], ["Ga", "2d", 0.5, 0, 0.5], ["B", "4i", 0, 0, 0.214]], "relaxed_in": "r²SCAN", "starting_structure": "a calculated one from the Alexandria database"}, "values": {"filled_shells": null, "shares_at_the_fermi_level_percent": null}, "ground_state": {"method": "r²SCAN", "program": "our DFT code", "energy_above_hull_meV_per_atom": 23, "magnetic_order": "antiferromagnetic", "kind_of_order_is_decided_in_this_method": false}, "notes_on_the_results": {"notes": ["A run for this analysis departs from the ground state's: a moment differs by 0.15 μB. So one of the two isn't converged, or they are in different states. For that reason its figures, which follow, don't count as the crystal's values. Filled states per atom, of the shells that this analysis covers, with their centre, and in brackets their mean energies around the 10% and the 90% mark: Rh 4d, 8.2 electrons at −3.08 eV (−5.94 to −0.77); Ga 4s, 1.1 electrons at −7.14 eV (−8.91 to −2.58); Ga 4p, 2.1 electrons at −3.86 eV (−7.25 to −1.28); B 2p, 2.3 electrons at −4.79 eV (−6.69 to −1.72). Energies are from the Fermi level, and states are counted down to −12 eV, or −17 for Ga 4s, Ga 4p and B 2p. A shell may have gaps between its marks, and a little weight in a distant band can pull either one far out.", "A run for this analysis departs from the ground state's: a moment differs by 0.15 μB. So one of the two isn't converged, or they are in different states. For that reason its figures, which follow, don't count as the crystal's values. States at the Fermi level, per eV and per atom of each element: Rh 4d 0.913, Ga 4s 0.059, Ga 4p 0.109 and B 2p 0.093. So the states there are 89% Rh 4d, 1% Ga 4s, 2% Ga 4p, 4% B 2p and 5% in other orbitals. All the states, of both spins, per eV and atom: 0.644 at the Fermi level. Below it they average 0.679 over 0.3 eV and 0.889 over 1.5 eV, and above it 0.563 and 0.426. Within 1.5 eV of the Fermi level, and averaged over about 0.1 eV, that density is highest (1.16) at −1.30 eV. It is lowest (0.32) at +1.30 eV.", "The remaining notes are on the crystal's structure and ground state.", "The magnetic order is undecided, since the lowest states are too close to rank with confidence. DFT often gives a metal weak moments that the real one lacks, so this one's may not be real."]}, "run_times": {"this_property": ["Our DFT code, r²SCAN single point with density of states (16 atoms, 13×13×13 k-mesh, 23×23×23 k-mesh for the density of states, spin-polarised): 9.7 min on 16 vCPUs (AMD EPYC).", "Our DFT code, r²SCAN single point with density of states, 2 runs (16 atoms, 19×19×19 k-mesh, 23×23×23 k-mesh for the density of states, spin-polarised): 15 to 36 min each on 32 vCPUs (Intel Xeon).", "Together these used 30 vCPU-hours."]}}